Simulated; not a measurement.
{"formula": "Sc3Pd4Si4", "space_group": "Immm", "property": "optical response and colour of a metal", "method": {"name": "r²SCAN", "program": "dft", "known_error": "In our tests on 21 metals, its reflectance near 633 nm missed the measured one by 4 percentage points in the median, but by 19 to 28 in copper, TiN and AuAl₂, and in an earlier test by 38 in VN."}, "notes": ["The spectrum is that of independent particles, without local fields or spin–orbit coupling. The free electrons' damping isn't calculated, but taken as 0.1 eV. The transitions between bands are smeared by 0.1 eV, and their lifetimes, which would smooth peaks and dips, are left out.", "A reflectance is a flat surface's at normal incidence, and the colour is that of its mirror reflection in daylight. They and ε are means over polarisations. The film is free-standing and has that mean ε, and the sunlight is AM1.5G. The sphere is far smaller than the wavelength, and a value for a range is a mean over photon energy.", "The lowest plasmon is taken as the first energy at which ε₁ rises through zero with an ε₂ under 2, or under 5 if that zero is sharp. The strongest peak of energy loss can lie far higher. Over 8 eV ε₁ often grazes zero, so the plasmon can be many eV wide, and another zero could have counted. Its energy hasn't been tested against measurement."], "values": {"unscreened_plasma_energy_of_free_electrons_eV": 3.06, "least_unscreened_plasma_energy_over_polarisations_eV": 2.39, "polarisation_of_plasmon_and_onset": "along a", "lowest_plasmon_eV": 17.24, "interband_onset_eV": null, "reflectance_percent": {"450 nm": 48, "550 nm": 51, "633 nm": 50, "650 nm": 50}, "permittivity_at_633_nm": {"ε1": 5.8, "ε2": 20}, "interband_ε2": {"0.5 eV": 28, "0.75 eV": 19, "1 eV": 12, "1.25 eV": 21, "1.5 eV": 25, "2 eV": 20, "3 eV": 13, "5 eV": 8.2}, "colour_CIELAB": {"L*": 76, "a*": 0, "b*": 3, "C*": 3}, "sunlight_absorbed_by_an_opaque_piece_percent": 50, "daylight_through_a_10_nm_film_percent": 24, "width_of_hyperbolic_range_eV": 0.0, "absorption_of_a_small_sphere_in_water_um2_per_um3": {"400 to 700 nm": 14, "700 to 1350 nm": 4.6}, "mean_interband_ε2_from_800_to_2500_nm": 20}, "structure": {"cell": {"a": 3.96, "b": 6.855, "c": 13.101}, "sites": [["Sc", "2a", 0, 0, 0], ["Sc", "4j", 0.5, 0, 0.3783], ["Pd", "8l", 0, 0.2986, 0.3264], ["Si", "4h", 0, 0.1804, 0.5], ["Si", "4i", 0, 0, 0.2208]], "relaxed_in": "r²SCAN", "starting_structure": "a calculated one from the Alexandria database"}, "ground_state": {"method": "r²SCAN", "program": "dft", "energy_above_hull_meV_per_atom": 6, "magnetic_order": "none"}, "notes_on_the_results": {"notes": ["The free electrons' plasma energy is 3.06 eV (3.6 along a, 2.4 along b and 3.1 along c). The plasmon is given for light polarised along a, where the crystal conducts best. That polarisation's ε₁ first rises through zero at 0.96 eV, but with an ε₂ of 11 that is too damped to count as a plasmon. The lowest zero that is sharp, or has little loss, is the plasmon at 17.24 eV.", "Up to 8 eV, the mean ε₂ of the transitions between bands has a local peak of 26 at 1.4 eV. For light polarised along a, the ε₂ of the transitions between bands is already over 1 at 0.3 eV, the lowest energy that is looked at, so no onset is given. A clear window, in which it stays under 1 just above the plasmon, is looked for only where the plasmon lies under 5 eV.", "At 633 nm, depending on the polarisation, it reflects 48% along a, 52% along b and 50% along c, a contrast of 4 points.", "The absorption of a small sphere of it in water has no strong, clear peak between 0.5 and 5 eV, but rises to 54 μm² per μm³ by 5 eV. The sphere's plasmon needs ε₁ near −3.5 and a small ε₂.", "From 4.19 eV to 6.74 eV, ε₁ is negative for one polarisation and positive for another, and that is the widest of several such stretches. But to count as hyperbolic it has to be larger in size than ε₂ in both, and no such range is 0.05 eV wide. Within that stretch it comes nearest at 5.76 eV, where ε is −1.3 + 7.2i along a, 1.9 + 7.7i along b and 0.78 + 5.7i along c."]}, "run_times": {"this_property": ["r²SCAN single point with independent-particle optics (11 atoms, 432 k-points, 89 empty bands, k·p interpolation between the k-points): 24 min on 4 vCPUs (AMD EPYC)."]}}